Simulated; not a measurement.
{"material": "amorphous SiO₂/largely crystalline HfO₂ with an oxide layer of 50% In and 50% Na", "family": "dipole layers between amorphous silica and largely crystalline hafnia", "design": {"dopant": "Na", "codopant": "In", "share": 50}, "added_cations_1e14_per_cm2": {"In": 3.63, "Na": 3.63}, "method": "Learned potentials made this structure. NEP89 quenched the two films, and PET-MAD relaxed them, and then, with every mass set to 25 u, melted the middle of the stack at 5000 K, held it at 3200 K for 4.5 ps, cooled it to 1400 K in 9 ps and then to 100 K, and relaxed it. r²SCAN at 500 eV (PAW, Γ point, dipole correction) then relaxed it for up to 12 steps, towards 0.12 eV/Å. Atoms tagged 0 stayed where the potentials put them, and those tagged 2 moved as one body. The undoped stacks' and crystalline oxides' values were calculated beforehand in the DFT code, with the same PAW files. A threshold shift is the vacuum step of a blank, which is the same stack with a layer of HfO₂, less this stack's.", "check_against_measurements": "This method missed its check: for six elements, differences between mean shifts were 0.32 V off, where 0.25 was allowed and predicting no change gives 0.44. That supports a large change's direction, and not its size. The other quantities are unchecked. No measured shift was compared for In. No measured shift was compared for Na.", "limits": "There is no silicon channel, gate metal or fixed charge, and the layer was put at the interface by hand. The potentials have no explicit long-range electrostatics. PET-MAD's energies favour large dipoles more than r²SCAN's do, so it probably exaggerates differences between layers. The slab's free faces can set its gap. The melt's height is fixed by an assumed volume for each oxide, which the added thickness mostly repeats.", "note": "This is one small glass. Its step scatters from glass to glass by 0.6 to 1.2 V, depending on the layer, so only the mean of many is a prediction. A state's shares are as the DFT code divides it among the atoms, and another division would give other shares.", "zero_of_the_shifts": "The blank only adds HfO₂ to HfO₂, which should shift nothing, yet its vacuum step lies 0.26 ± 0.05 V from that of the stack with no layer, for an unknown cause. So the zero of these shifts is unsure by about that much, and those from the blank were mostly more negative than the measured ones.", "threshold_shift_of_all_cells_V": {"mean": -0.918, "standard_error": 0.085, "cells": 128, "mean_from_the_stack_with_no_layer": -0.653}, "r2SCAN": {"vacuum_step_hafnia_less_silica_eV": 0.665, "slab_gap_eV": 2.667, "highest_filled_state_shares": {"O": 0.95, "Si": 0.0, "Hf": 0.04, "Na": 0.0, "In": 0.0}, "lowest_empty_state_shares": {"O": 0.56, "Si": 0.05, "Hf": 0.02, "Na": 0.04, "In": 0.32}, "threshold_shift_V": -2.253, "largest_force_left_eV_per_angstrom": 0.082, "dopants": {"In": {"effective_coordination_number": 4.66, "oxygen_bond_angstrom": 2.12, "share_of_its_oxygens_on_Si": 0.47, "share_of_its_oxygens_on_Hf": 0.47}, "Na": {"effective_coordination_number": 4.7, "oxygen_bond_angstrom": 2.387, "share_of_its_oxygens_on_Si": 0.56, "share_of_its_oxygens_on_Hf": 0.39}}, "Si_O_Si_bridges": 45, "oxygens_on_one_Si": 6, "O_O_bonds": 0}, "structure_from_the_learned_potentials": {"cell_angstrom": [10.5, 10.5, 29.0], "elements": "O Si O O Si O O O O O O O Si Si O O Si Si O O Si O O O O O O Si Si O Si Si O Si Si Si O Si O O O Si Si O O O O O Si Si O O Si Si O O O O O O Si O O O O Si O O O O Si O O O O Hf O O Hf O O O O O O O Hf O O O O O O Hf O O O O Hf O O O Hf Hf O O Hf Hf O O O O O O O O Hf O Hf O Hf Hf O Hf O Hf O Hf O Hf Hf O Hf O O Hf O Hf Hf O O Hf O Hf O Na O O O In O In O Na In O Na O In Na", "tags": "1110101000100111000001001001111110110001010111110001001000010100101100101222221122111122212121221122121111222111111212221222212121112121222112111111111111111111", "positions_angstrom": [[2.014, 5.073, 10.278], [1.914, 8.039, 12.312], [8.543, 2.445, 11.985], [10.174, 3.996, 5.443], [3.262, 3.056, 11.948], [6.128, 1.006, 5.921], [5.839, 1.381, 10.572], [4.032, 7.667, 8.544], [0.287, 7.834, 7.759], [8.171, 8.088, 8.109], [5.557, 10.135, 12.625], [9.475, 1.37, 5.834], [5.433, 10.312, 6.816], [3.498, 4.672, 9.719], [9.871, 8.587, 10.099], [10.448, 0.678, 10.916], [9.619, 8.668, 8.509], [2.504, 10.096, 7.077], [2.319, 4.42, 5.822], [2.261, 8.677, 6.275], [0.765, 8.012, 6.215], [6.942, 6.84, 10.229], [1.303, 0.606, 6.704], [10.314, 9.224, 5.604], [8.511, 10.174, 11.774], [5.412, 8.695, 6.498], [7.575, 3.194, 5.745], [0.867, 4.241, 11.09], [4.572, 9.0, 12.059], [4.548, 5.804, 10.169], [5.707, 6.3, 11.184], [8.853, 1.156, 11.054], [10.16, 4.008, 10.022], [4.936, 7.294, 7.24], [5.435, 1.164, 12.128], [7.893, 2.519, 13.537], [6.409, 2.52, 8.047], [6.594, 1.3, 9.109], [6.242, 6.45, 7.688], [3.952, 3.34, 10.512], [8.523, 5.543, 8.667], [10.006, 9.617, 11.332], [10.264, 0.127, 6.488], [8.145, 1.287, 9.612], [1.658, 2.893, 11.634], [3.13, 9.047, 12.84], [6.302, 2.071, 13.186], [6.222, 5.16, 12.166], [9.132, 2.937, 6.152], [0.816, 5.0, 6.076], [6.099, 10.469, 8.298], [2.24, 7.914, 10.67], [6.217, 2.586, 6.422], [9.75, 4.507, 8.541], [0.148, 4.874, 12.364], [9.269, 3.171, 7.756], [0.504, 5.069, 7.674], [4.152, 6.164, 6.364], [0.719, 6.55, 5.511], [5.195, 7.522, 12.136], [3.755, 4.588, 6.594], [3.875, 1.612, 12.397], [2.544, 9.824, 8.669], [3.454, 4.271, 8.158], [0.549, 9.002, 12.4], [7.463, 6.754, 8.68], [3.548, 4.217, 13.029], [4.334, 9.387, 10.502], [3.888, 0.28, 6.674], [4.923, 3.544, 6.096], [3.232, 8.652, 9.571], [9.679, 10.195, 7.951], [4.013, 5.982, 17.955], [2.802, 2.427, 21.537], [0.076, 2.419, 21.731], [4.206, 7.669, 22.027], [2.834, 0.67, 23.488], [8.086, 0.671, 23.488], [0.088, 4.313, 18.116], [6.371, 9.396, 17.837], [0.07, 5.916, 21.736], [8.08, 4.17, 23.502], [3.893, 9.214, 17.905], [6.712, 4.178, 19.558], [9.2, 9.31, 17.952], [3.99, 7.669, 19.924], [9.453, 4.166, 22.027], [2.83, 4.168, 23.497], [0.395, 0.664, 23.546], [1.415, 4.209, 19.688], [2.793, 5.913, 21.54], [9.413, 2.42, 17.776], [8.043, 5.914, 21.541], [7.837, 5.904, 19.392], [8.052, 2.43, 21.541], [0.076, 9.414, 21.728], [6.705, 0.707, 19.581], [3.962, 0.636, 19.779], [1.544, 2.418, 23.119], [8.082, 7.667, 23.492], [1.53, 2.912, 17.513], [5.641, 7.674, 23.557], [5.26, 7.663, 18.303], [10.468, 0.438, 18.014], [1.21, 9.207, 17.87], [9.234, 4.183, 19.779], [4.206, 4.17, 22.026], [6.794, 2.422, 23.124], [5.322, 9.418, 21.735], [1.456, 7.666, 19.836], [9.202, 0.675, 19.813], [4.782, 4.052, 15.835], [9.218, 5.996, 17.888], [3.987, 4.238, 19.869], [6.479, 2.423, 17.75], [0.391, 7.667, 23.552], [5.284, 4.233, 18.092], [5.646, 0.67, 23.549], [9.458, 7.665, 22.024], [5.639, 4.17, 23.556], [7.768, 9.477, 19.405], [4.212, 0.672, 22.023], [2.83, 7.667, 23.494], [6.79, 5.919, 23.127], [5.327, 2.422, 21.734], [7.869, 2.395, 19.29], [5.319, 5.922, 21.74], [2.596, 9.416, 19.417], [2.8, 9.417, 21.538], [2.625, 5.935, 19.434], [0.016, 7.635, 18.41], [10.425, 4.544, 15.764], [1.542, 9.414, 23.119], [6.704, 7.653, 19.702], [8.052, 9.417, 21.54], [2.557, 2.515, 19.405], [0.388, 4.166, 23.553], [9.463, 0.666, 22.022], [6.792, 9.419, 23.121], [1.461, 0.754, 19.36], [0.612, 0.618, 16.143], [1.538, 5.914, 23.123], [9.208, 7.624, 19.936], [5.181, 0.665, 18.01], [1.233, 6.036, 17.89], [8.183, 5.249, 15.984], [1.844, 6.807, 13.305], [1.744, 2.87, 14.527], [6.512, 5.976, 17.712], [3.195, 2.557, 16.025], [4.233, 0.798, 16.197], [5.489, 4.266, 13.931], [7.629, 4.015, 14.092], [1.48, 0.911, 13.052], [10.377, 2.436, 15.616], [4.004, 2.573, 18.038], [8.442, 4.896, 11.846], [8.836, 1.661, 14.46], [1.29, 4.925, 14.116], [2.586, 9.748, 16.089]]}, "structure_after_r2SCAN": {"cell_angstrom": [10.5, 10.5, 29.0], "elements": "O Si O O Si O O O O O O O Si Si O O Si Si O O Si O O O O O O Si Si O Si Si O Si Si Si O Si O O O Si Si O O O O O Si Si O O Si Si O O O O O O Si O O O O Si O O O O Si O O O O Hf O O Hf O O O O O O O Hf O O O O O O Hf O O O O Hf O O O Hf Hf O O Hf Hf O O O O O O O O Hf O Hf O Hf Hf O Hf O Hf O Hf O Hf Hf O Hf O O Hf O Hf Hf O O Hf O Hf O Na O O O In O In O Na In O Na O In Na", "tags": "1110101000100111000001001001111110110001010111110001001000010100101100101222221122111122212121221122121111222111111212221222212121112121222112111111111111111111", "positions_angstrom": [[2.092, 5.076, 10.252], [1.991, 8.095, 12.29], [8.656, 2.487, 11.796], [10.174, 3.996, 5.443], [3.321, 3.04, 11.947], [6.128, 1.006, 5.921], [5.89, 1.385, 10.571], [4.032, 7.667, 8.544], [0.287, 7.834, 7.759], [8.171, 8.088, 8.109], [5.661, 10.121, 12.59], [9.475, 1.37, 5.834], [5.433, 10.312, 6.816], [3.563, 4.633, 9.723], [9.889, 8.561, 10.093], [10.517, 0.654, 10.745], [9.619, 8.668, 8.509], [2.504, 10.096, 7.077], [2.319, 4.42, 5.822], [2.261, 8.677, 6.275], [0.765, 8.012, 6.215], [6.946, 6.967, 10.193], [1.303, 0.606, 6.704], [10.314, 9.224, 5.604], [8.598, 10.221, 11.728], [5.412, 8.695, 6.498], [7.575, 3.194, 5.745], [0.956, 4.223, 11.05], [4.643, 9.023, 12.022], [4.632, 5.768, 10.123], [5.757, 6.335, 11.13], [8.94, 1.161, 10.928], [10.21, 4.036, 10.007], [4.936, 7.294, 7.24], [5.551, 1.168, 12.143], [8.106, 2.518, 13.385], [6.409, 2.52, 8.047], [6.594, 1.3, 9.109], [6.242, 6.45, 7.688], [4.004, 3.282, 10.476], [8.523, 5.543, 8.667], [10.075, 9.639, 11.283], [10.264, 0.127, 6.488], [8.163, 1.245, 9.522], [1.734, 2.853, 11.536], [3.201, 9.126, 12.805], [6.495, 2.071, 13.113], [6.424, 5.22, 12.035], [9.132, 2.937, 6.152], [0.816, 5.0, 6.076], [6.099, 10.469, 8.298], [2.292, 7.943, 10.658], [6.217, 2.586, 6.422], [9.75, 4.507, 8.541], [0.326, 4.892, 12.343], [9.269, 3.171, 7.756], [0.504, 5.069, 7.674], [4.152, 6.164, 6.364], [0.719, 6.55, 5.511], [5.191, 7.512, 12.105], [3.755, 4.588, 6.594], [4.008, 1.636, 12.429], [2.544, 9.824, 8.669], [3.454, 4.271, 8.158], [0.62, 9.043, 12.359], [7.463, 6.754, 8.68], [3.721, 4.334, 12.843], [4.389, 9.404, 10.467], [3.888, 0.28, 6.674], [4.923, 3.544, 6.096], [3.266, 8.673, 9.562], [9.679, 10.195, 7.951], [4.578, 5.978, 17.488], [3.412, 2.411, 21.06], [0.687, 2.403, 21.255], [4.816, 7.652, 21.55], [3.445, 0.654, 23.011], [8.696, 0.655, 23.011], [0.634, 4.299, 17.707], [6.973, 9.367, 17.352], [0.68, 5.899, 21.259], [8.69, 4.154, 23.026], [4.488, 9.186, 17.418], [7.29, 4.15, 19.103], [9.792, 9.285, 17.456], [4.579, 7.656, 19.443], [10.063, 4.15, 21.55], [3.44, 4.151, 23.021], [1.006, 0.648, 23.07], [2.003, 4.203, 19.237], [3.404, 5.897, 21.063], [9.931, 2.37, 17.324], [8.654, 5.897, 21.065], [8.4, 5.886, 18.945], [8.663, 2.413, 21.065], [0.687, 9.398, 21.251], [7.285, 0.678, 19.089], [4.567, 0.57, 19.315], [2.154, 2.402, 22.642], [8.693, 7.65, 23.016], [2.017, 2.815, 17.12], [6.252, 7.657, 23.08], [5.846, 7.636, 17.83], [11.068, 0.397, 17.565], [1.805, 9.198, 17.39], [9.809, 4.156, 19.318], [4.816, 4.154, 21.55], [7.405, 2.405, 22.647], [5.933, 9.402, 21.258], [2.04, 7.641, 19.348], [9.797, 0.636, 19.319], [5.04, 4.019, 15.554], [9.786, 5.998, 17.464], [4.568, 4.217, 19.391], [7.021, 2.412, 17.274], [1.002, 7.651, 23.075], [5.814, 4.183, 17.672], [6.256, 0.654, 23.073], [10.068, 7.648, 21.547], [6.249, 4.154, 23.079], [8.368, 9.447, 18.924], [4.822, 0.656, 21.546], [3.441, 7.65, 23.018], [7.4, 5.903, 22.65], [5.938, 2.406, 21.257], [8.42, 2.37, 18.825], [5.93, 5.905, 21.264], [3.204, 9.386, 18.949], [3.411, 9.401, 21.062], [3.204, 5.923, 18.963], [0.602, 7.619, 17.938], [10.809, 4.483, 15.479], [2.153, 9.398, 22.642], [7.286, 7.631, 19.225], [8.663, 9.401, 21.063], [3.111, 2.48, 18.988], [0.999, 4.149, 23.076], [10.073, 0.65, 21.545], [7.403, 9.402, 22.644], [2.054, 0.709, 18.914], [1.119, 0.585, 15.619], [2.149, 5.898, 22.646], [9.794, 7.634, 19.457], [5.756, 0.618, 17.54], [1.807, 5.997, 17.4], [8.673, 5.376, 15.607], [1.973, 6.886, 13.289], [2.113, 2.838, 14.187], [7.07, 5.927, 17.245], [3.574, 2.411, 15.668], [4.754, 0.75, 15.713], [5.741, 4.319, 13.738], [7.895, 4.026, 13.9], [1.676, 0.729, 13.178], [10.715, 2.395, 15.259], [4.542, 2.484, 17.621], [8.644, 4.973, 11.831], [9.104, 1.621, 14.204], [1.684, 4.932, 13.968], [3.163, 9.609, 15.595]]}, "run_times": ["melt and quench of 2 cells with the learned potential PET-MAD, 64 runs (160 atoms): 1,886 to 6,805 s each on 4 vCPUs (AMD EPYC, Intel Xeon).", "r²SCAN relaxation, 128 runs (160 atoms): 115 to 591 s each on 16 vCPUs (AMD EPYC, Intel Xeon).", "HSE06 single point, 4 runs (160 atoms): 429 to 851 s each on 16 vCPUs (AMD EPYC, Intel Xeon)."]}